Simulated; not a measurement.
{"formula": "Sc5Mg2Pd2Au", "space_group": "P4/mbm", "property": "orbital make-up of the electronic states", "method": {"name": "r²SCAN, with Löwdin's projections of the states", "program": "our DFT code", "known_error": "In our tests on 61 crystals, our DFT code and VASP agreed within 0.05 eV on a centre and 1 point on a share nine times in ten, but another choice of orbitals often changes a share by 10 to 60% of itself, and typically moves a centre by 0.1 eV, or by 0.3 for an early metal's d and 0.7 for a metal's p."}, "notes": ["Our DFT code projects the states on free atoms' orbitals, made orthogonal by Löwdin's method, and our own script averages over energy, so counts and shares are approximate.", "A shell's centre is the mean energy of the middle 80% of its filled states, over all its element's atoms, and its marks are the means around their 10% and 90% points. Its count includes its share of the bonds, so a formally empty shell has one too.", "Energies are from the Fermi level, and states are counted down to −12 eV, or −17 for Sc 3d. A shell may have gaps between its marks, so its centre is a mean and needn't be a level. Weight in a distant band can pull a mark far out, and the centre too.", "Densities of states are of both spins, and are converged to about 5%, except beside narrow peaks and in dips. Those at the Fermi level are averaged over about 0.1 eV, so beside a steep edge they take in its tail.", "The rest of the states lies in shells that aren't named, such as most elements' outer s, or in no orbital, as between the atoms. Most metals' empty p shells aren't projected on, so their neighbours' counts and shares take in part of that weight.", "The d shell of Sc is wide enough to take in part of the neighbours' states, so its weight in the filled states and at the Fermi level can be too high.", "These states are calculated without spin–orbit coupling, which would split Au 5d."], "values": {"filled_shells": {"Sc 3d": {"electrons_per_atom": 1.9, "centre_eV": -1.71, "lower_mark_eV": -4.6, "upper_mark_eV": -0.2}, "Pd 4d": {"electrons_per_atom": 9.3, "centre_eV": -3.98, "lower_mark_eV": -4.5, "upper_mark_eV": -3.3}, "Au 5d": {"electrons_per_atom": 9.5, "centre_eV": -5.41, "lower_mark_eV": -5.8, "upper_mark_eV": -4.7}}, "states_at_the_fermi_level_per_eV_per_atom": 0.57, "mean_states_per_eV_per_atom_in_ranges_from_the_fermi_level": {"−1.5 to 0 eV": 0.6, "−0.3 to 0 eV": 0.67, "0 to 0.3 eV": 0.73, "0 to 1.5 eV": 0.94}, "shares_at_the_fermi_level_percent": {"Sc 3d": 70, "Pd 4d": 2, "Au 5d": 1, "the rest": 28}, "states_at_the_fermi_level_per_eV_per_atom_of_its_element": {"Sc 3d": 0.79, "Pd 4d": 0.044, "Au 5d": 0.058}}, "structure": {"cell": {"a": 11.257, "c": 3.379}, "sites": [["Sc", "2c", 0, 0.5, 0.5], ["Sc", "8j", 0.069, 0.1959, 0.5], ["Mg", "4g", 0.174, 0.674, 0], ["Pd", "4g", 0.3679, 0.8679, 0], ["Au", "2a", 0, 0, 0]], "relaxed_in": "r²SCAN", "starting_structure": "a calculated one from the Alexandria database"}, "ground_state": {"method": "r²SCAN", "program": "our DFT code", "energy_above_hull_meV_per_atom": 43, "magnetic_order": "none"}, "notes_on_the_results": {"notes": ["Within 1.5 eV of the Fermi level the density of states, per eV and atom and averaged over about 0.1 eV, is highest (1.20) at the upper end of that range. Within 1.5 eV of the Fermi level it is lowest (0.39) at −0.80 eV."]}, "run_times": {"this_property": ["Our DFT code, r²SCAN single point with density of states (20 atoms, 176 k-points, 684-point k-mesh for the density of states): 88 s on 16 vCPUs (Intel Xeon)."]}}